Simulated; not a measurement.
{"series": "GaN with 8 X on cation sites and 8 Si on cation sites, in a cell of 48 formula units, as a film at +2% strain", "what_changes": "the element X", "about": "These values are gathered from the members' own records, and the series may have further members that aren't given here. A pair of members is compared in the methods that have both. The methods disagree on it if two put it in opposite orders, each by more than any stated margin, and it's otherwise too close to tell if one is within that margin. Signs are counted likewise. A percentage is null where the mean size is within the margin. Agreement between methods doesn't show that they're right.", "quantities": [{"quantity": "the wurtzite phase's gap, in eV", "methods_and_checks": ["DFT, from structures that the learned potential PET-MAD proposed. Each semilocal functional has its own relaxations, and any other method is a single point on those of r²SCAN+rVV10. A film is a bulk cell, strained from its own composition's stress-free wurtzite phase. The gap counts a defect's level. The nearest checks against measurements follow. The HSE06 gap, against AlScN, AlBN, AlYN and ZnMgO films: 12% off on 13 values (mark 10%); the changes are 39% off; 7 of 8 go the right way. This missed our marks."], "members": [{"member": "Mg", "r²SCAN+rVV10": 2.02, "r²SCAN": 2.01, "PBEsol": 1.53, "LDA": 1.74, "HSE06": 2.9}, {"member": "Ca", "r²SCAN+rVV10": 1.66, "r²SCAN": 1.65, "PBEsol": 1.25, "LDA": 1.45, "HSE06": 2.51}, {"member": "Zn", "r²SCAN+rVV10": 1.68, "r²SCAN": 1.68, "PBEsol": 1.24, "LDA": 1.45, "HSE06": 2.61}], "agreement": {"margin": 0.03, "all methods": {"on_each_member's_sign": {"agree": 3, "disagree": 0}, "on_each_pair's_order": {"agree": 2, "disagree": 0, "too_close_to_tell": 1}}, "r²SCAN against r²SCAN+rVV10": {"on_each_member's_sign": {"agree": 3, "disagree": 0}, "on_each_pair's_order": {"agree": 2, "disagree": 0, "too_close_to_tell": 1}, "mean_difference": -0.00667, "mean_absolute_difference_as_percent_of_the_mean_size": 0.4, "mean_absolute_difference_in_changes_between_members_as_percent_of_their_mean_size": 2.8}, "PBEsol against r²SCAN+rVV10": {"on_each_member's_sign": {"agree": 3, "disagree": 0}, "on_each_pair's_order": {"agree": 2, "disagree": 0, "too_close_to_tell": 1}, "mean_difference": -0.447, "mean_absolute_difference_as_percent_of_the_mean_size": 25.0, "mean_absolute_difference_in_changes_between_members_as_percent_of_their_mean_size": 22.2}, "LDA against r²SCAN+rVV10": {"on_each_member's_sign": {"agree": 3, "disagree": 0}, "on_each_pair's_order": {"agree": 2, "disagree": 0, "too_close_to_tell": 1}, "mean_difference": -0.24, "mean_absolute_difference_as_percent_of_the_mean_size": 13.4, "mean_absolute_difference_in_changes_between_members_as_percent_of_their_mean_size": 19.4}, "HSE06 against r²SCAN+rVV10": {"on_each_member's_sign": {"agree": 3, "disagree": 0}, "on_each_pair's_order": {"agree": 2, "disagree": 0, "too_close_to_tell": 1}, "mean_difference": 0.887, "mean_absolute_difference_as_percent_of_the_mean_size": 49.6, "mean_absolute_difference_in_changes_between_members_as_percent_of_their_mean_size": 22.2}}}, {"quantity": "the barrier to uniform reversal by the layered hexagonal structure, in meV per formula unit", "methods_and_checks": ["DFT, from structures that the learned potential PET-MAD proposed. Each semilocal functional has its own relaxations, and any other method is a single point on those of r²SCAN+rVV10. A film is a bulk cell, strained from its own composition's stress-free wurtzite phase. A barrier is its top over the starting state, so it leaves out the larger climb from any lower structure on the way. Barriers have no measured values. The nearest checks against measurements follow, for r²SCAN+rVV10. The steepest slope of a uniform reversal's energy against its polarisation, in stress-free cells, against alloy films' coercive fields: 4.0 times as large on 9 values (mark 50%). This missed our marks. In clamped AlScN it's 6 times. Films switch by nuclei and moving walls. That slope's relative changes, against those of coercive fields: the changes are 39% off; 12 of 14 go the right way. This met our marks."], "members": [{"member": "Mg", "r²SCAN+rVV10": 431.5, "r²SCAN": 434.2, "PBEsol": 405.1, "LDA": 417.8, "HSE06": 439.6}, {"member": "Ca", "r²SCAN+rVV10": 430.1, "r²SCAN": 432.4, "PBEsol": 396.7, "LDA": 407.3, "HSE06": 441.3}, {"member": "Zn", "r²SCAN+rVV10": 479.6, "r²SCAN": 480.2, "PBEsol": 449.0, "LDA": 466.8, "HSE06": 487.9}], "agreement": {"margin": 2.0, "all methods": {"on_each_member's_sign": {"agree": 3, "disagree": 0}, "on_each_pair's_order": {"agree": 2, "disagree": 0, "too_close_to_tell": 1}}, "r²SCAN against r²SCAN+rVV10": {"on_each_member's_sign": {"agree": 3, "disagree": 0}, "on_each_pair's_order": {"agree": 2, "disagree": 0, "too_close_to_tell": 1}, "mean_difference": 1.87, "mean_absolute_difference_as_percent_of_the_mean_size": 0.4, "mean_absolute_difference_in_changes_between_members_as_percent_of_their_mean_size": 4.2}, "PBEsol against r²SCAN+rVV10": {"on_each_member's_sign": {"agree": 3, "disagree": 0}, "on_each_pair's_order": {"agree": 2, "disagree": 0, "too_close_to_tell": 1}, "mean_difference": -30.1, "mean_absolute_difference_as_percent_of_the_mean_size": 6.7, "mean_absolute_difference_in_changes_between_members_as_percent_of_their_mean_size": 14.1}, "LDA against r²SCAN+rVV10": {"on_each_member's_sign": {"agree": 3, "disagree": 0}, "on_each_pair's_order": {"agree": 2, "disagree": 0, "too_close_to_tell": 1}, "mean_difference": -16.4, "mean_absolute_difference_as_percent_of_the_mean_size": 3.7, "mean_absolute_difference_in_changes_between_members_as_percent_of_their_mean_size": 20.2}, "HSE06 against r²SCAN+rVV10": {"on_each_member's_sign": {"agree": 3, "disagree": 0}, "on_each_pair's_order": {"agree": 2, "disagree": 0, "too_close_to_tell": 1}, "mean_difference": 9.2, "mean_absolute_difference_as_percent_of_the_mean_size": 2.1, "mean_absolute_difference_in_changes_between_members_as_percent_of_their_mean_size": 6.3}}}, {"quantity": "the barrier on the lowest free path found, in meV per formula unit", "methods_and_checks": ["DFT, from structures that the learned potential PET-MAD proposed. Each semilocal functional has its own relaxations, and any other method is a single point on those of r²SCAN+rVV10. A film is a bulk cell, strained from its own composition's stress-free wurtzite phase. A barrier is its top over the starting state, so it leaves out the larger climb from any lower structure on the way. On a free path the rows of atoms needn't reverse in step, so its barrier depends on the cell's size. The main method is r²SCAN+rVV10. The other methods have only the saddle that is highest in the main one. Barriers have no measured values. The nearest checks against measurements follow, for r²SCAN+rVV10. The steepest slope of a uniform reversal's energy against its polarisation, in stress-free cells, against alloy films' coercive fields: 4.0 times as large on 9 values (mark 50%). This missed our marks. In clamped AlScN it's 6 times. Films switch by nuclei and moving walls. That slope's relative changes, against those of coercive fields: the changes are 39% off; 12 of 14 go the right way. This met our marks."], "members": [{"member": "Mg", "r²SCAN+rVV10": 94.7, "r²SCAN": 90.4, "PBEsol": 87.8, "LDA": 93.0, "HSE06": 88.8}, {"member": "Ca", "r²SCAN+rVV10": 78.8, "r²SCAN": 75.7, "PBEsol": 72.7, "LDA": 76.4, "HSE06": 75.7}, {"member": "Zn", "r²SCAN+rVV10": 99.3, "r²SCAN": 94.2, "PBEsol": 92.2, "LDA": 98.4, "HSE06": 92.4}], "agreement": {"margin": 2.0, "all methods": {"on_each_member's_sign": {"agree": 3, "disagree": 0}, "on_each_pair's_order": {"agree": 3, "disagree": 0}}, "r²SCAN against r²SCAN+rVV10": {"on_each_member's_sign": {"agree": 3, "disagree": 0}, "on_each_pair's_order": {"agree": 3, "disagree": 0}, "mean_difference": -4.17, "mean_absolute_difference_as_percent_of_the_mean_size": 4.6, "mean_absolute_difference_in_changes_between_members_as_percent_of_their_mean_size": 9.8}, "PBEsol against r²SCAN+rVV10": {"on_each_member's_sign": {"agree": 3, "disagree": 0}, "on_each_pair's_order": {"agree": 3, "disagree": 0}, "mean_difference": -6.7, "mean_absolute_difference_as_percent_of_the_mean_size": 7.4, "mean_absolute_difference_in_changes_between_members_as_percent_of_their_mean_size": 4.9}, "LDA against r²SCAN+rVV10": {"on_each_member's_sign": {"agree": 3, "disagree": 0}, "on_each_pair's_order": {"agree": 3, "disagree": 0}, "mean_difference": -1.67, "mean_absolute_difference_as_percent_of_the_mean_size": 1.8, "mean_absolute_difference_in_changes_between_members_as_percent_of_their_mean_size": 7.3}, "HSE06 against r²SCAN+rVV10": {"on_each_member's_sign": {"agree": 3, "disagree": 0}, "on_each_pair's_order": {"agree": 3, "disagree": 0}, "mean_difference": -5.3, "mean_absolute_difference_as_percent_of_the_mean_size": 5.8, "mean_absolute_difference_in_changes_between_members_as_percent_of_their_mean_size": 18.5}}}, {"quantity": "the polarisation that reverses by the layered hexagonal structure, in μC/cm²", "methods_and_checks": ["DFT, from structures that the learned potential PET-MAD proposed. Each semilocal functional has its own relaxations, and any other method is a single point on those of r²SCAN+rVV10. A film is a bulk cell, strained from its own composition's stress-free wurtzite phase. The nearest checks against measurements follow, for r²SCAN+rVV10. The polarisation, against the remanent one of AlScN, AlBN, AlYN, AlGdN, GaScN and ZnMgO films: 7% off on 15 values (mark 10%); the changes are 37% off; 6 of 6 go the right way. This met our marks."], "members": [{"member": "Mg", "r²SCAN+rVV10": 126.7, "r²SCAN": 126.4, "PBEsol": 126.2, "LDA": 128.6}, {"member": "Ca", "r²SCAN+rVV10": 119.8, "r²SCAN": 119.4, "PBEsol": 119.4, "LDA": 121.5}, {"member": "Zn", "r²SCAN+rVV10": 129.7, "r²SCAN": 129.3, "PBEsol": 129.5, "LDA": 132.0}], "agreement": {"margin": 0.3, "all methods": {"on_each_member's_sign": {"agree": 3, "disagree": 0}, "on_each_pair's_order": {"agree": 3, "disagree": 0}}, "r²SCAN against r²SCAN+rVV10": {"on_each_member's_sign": {"agree": 3, "disagree": 0}, "on_each_pair's_order": {"agree": 3, "disagree": 0}, "mean_difference": -0.367, "mean_absolute_difference_as_percent_of_the_mean_size": 0.3, "mean_absolute_difference_in_changes_between_members_as_percent_of_their_mean_size": 1.0}, "PBEsol against r²SCAN+rVV10": {"on_each_member's_sign": {"agree": 3, "disagree": 0}, "on_each_pair's_order": {"agree": 3, "disagree": 0}, "mean_difference": -0.367, "mean_absolute_difference_as_percent_of_the_mean_size": 0.3, "mean_absolute_difference_in_changes_between_members_as_percent_of_their_mean_size": 3.0}, "LDA against r²SCAN+rVV10": {"on_each_member's_sign": {"agree": 3, "disagree": 0}, "on_each_pair's_order": {"agree": 3, "disagree": 0}, "mean_difference": 1.97, "mean_absolute_difference_as_percent_of_the_mean_size": 1.6, "mean_absolute_difference_in_changes_between_members_as_percent_of_their_mean_size": 6.1}}}]}